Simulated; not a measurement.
{"formula": "CuInZrSe3", "space_group": "Cmcm", "property": "point defect", "of": {"defect": "interstitial H"}, "method": {"name": "HSE06 supercell at one k-point, with the atoms held where r²SCAN left them after a search in PBEsol, and corrected for its size", "program": "VASP 6.6.1, with our DFT code for the band gap and the permittivities, and pydefect 0.10.1 for the correction", "known_error": "Hydrogen's levels were 0.09 eV from measured ones on average in eight semiconductors."}, "notes": ["Charges from +1 to −1 were calculated, in a supercell of 60 atoms whose images lie 10.1 Å apart. There, at one mean-value k-point, away from Γ, VASP relaxed 13 defect structures with PBEsol, and then, with r²SCAN, the best at each charge that the defect held. A relaxation stops, often at its first step in the second functional, once it is predicted to gain under 4 meV more in the first or 8 meV in the second, and that gain is counted. One that runs out of steps may have up to 50 meV left. The size correction (after Kumagai and Oba) uses a static permittivity of 40 to 75 by axis, from our DFT code's perturbation theory with r²SCAN. That functional gives this crystal a direct gap of only 0.44 eV, so the permittivity is a rough one, from a coarse k-mesh that avoids the points of high symmetry.", "Only its likeliest places were calculated, so a lower one may have been missed. Only the nearest neighbours are listed, so longer bonds may be left out.", "The remaining notes are on the crystal's structure and ground state.", "r²SCAN puts Cu's and Ag's filled d levels too high, so such a compound's gap is typically 0.6 to 1.1 eV too narrow, and can close."], "structure": {"cell": {"a": 3.845, "b": 14.425, "c": 10.137}, "sites": [["Cu", "4c", 0, 0.4647, 0.25], ["In", "4c", 0, 0.749, 0.25], ["Zr", "4a", 0, 0, 0], ["Se", "4c", 0, 0.0691, 0.25], ["Se", "8f", 0, 0.3716, 0.0532]], "relaxed_in": "r²SCAN", "starting_structure": "a calculated one from the Alexandria database"}, "values": {"host_band_gap_eV": 0.79, "stable_charges": [1, -1], "transition_levels": [{"charges": "+1/-1", "above_valence_band_eV": 0.35, "below_conduction_band_eV": 0.44}]}, "ground_state": {"method": "r²SCAN", "program": "our DFT code", "energy_above_hull_meV_per_atom": 51, "magnetic_order": "none"}, "notes_on_the_results": {"notes": ["VASP then ran HSE06 on two of the defect's structures and on the perfect cell, with the atoms held. Those are the states that were stable in r²SCAN or might become so, and the hybrid hasn't tested any other charge. The valence-band top is the perfect cell's highest level, moved by r²SCAN's step from its k-point to the true top, and the gap of 0.8 eV is HSE06's by our DFT code.", "As the Fermi level rises through the gap, the defect's charge goes from +1 to −1. (+1/−1) lies 0.35 eV above the valence-band top and 0.44 eV below the conduction-band bottom. It takes more than one electron at once (negative U), and there the charge 0 lies 0.35 eV higher by a hydrogen-like estimate.", "Counting from the valence-band top, the study from r²SCAN's energies, in the same gap, has (+1/−1) at 0.32 eV.", "At a charge of +1, it has 1 Se at 1.56 Å and 1 Cu at 1.74 Å. At a charge of −1, it has 2 Zr at 1.88 Å and 1 Cu at 2.04 Å."]}, "run_times": {"this_property": ["Our DFT code, r²SCAN single point, 2 runs (12 atoms): 12 s (48 k-points) and 21 s (144 k-points) on 4 vCPUs (AMD EPYC).", "Our DFT code, HSE06 single point with band energies (12 atoms, 81 k-points, bands at 4 k-points): 4.2 min on 16 vCPUs (AMD EPYC).", "Our DFT code, HSE06 single point (12 atoms, 81 k-points): 1.8 min on 16 vCPUs (AMD EPYC).", "Our DFT code, r²SCAN single point with band energies (12 atoms, 80 k-points, bands at 4 k-points): 17 s on 4 vCPUs (AMD EPYC).", "Our DFT code, r²SCAN DFPT permittivity and Born charges with their ground state (12 atoms, 48 k-points): 4.4 min on 16 vCPUs (AMD EPYC).", "Our DFT code, r²SCAN DFPT Γ-point phonons with their ground state (12 atoms, 48 k-points): 22 min on 16 vCPUs (AMD EPYC).", "pydefect, finite-size charge corrections, 15 runs: 2 to 3 s each on 4 vCPUs, summing to 33 s.", "Its runs, timed or not, include those on the perfect crystal, and the semilocal search for the defect's structures."]}}